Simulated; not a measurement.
{"formula": "Te", "space_group": "R-3", "property": "point defect", "of": {"defect": "Se on Te's site"}, "method": {"name": "HSE06 supercell at one k-point, with the atoms held where r²SCAN+rVV10 left them after a search in PBEsol, and corrected for its size", "program": "VASP 6.6.1, with our DFT code for the band gap and the permittivities, and pydefect 0.10.1 for the correction"}, "notes": ["Charges from +2 to −2 were calculated, in a supercell of 48 atoms whose images lie 12.2 Å apart. There, at one mean-value k-point, away from Γ, VASP relaxed 16 defect structures with PBEsol, and then, with r²SCAN+rVV10, the best at each charge that the defect held. A relaxation stops, often at its first step in the second functional, once it is predicted to gain under 4 meV more in the first or 8 meV in the second, and that gain is counted. One that runs out of steps may have up to 50 meV left. The size correction (after Kumagai and Oba) uses a static permittivity of 20 to 68 by axis.", "Only the nearest neighbours are listed, so longer bonds may be left out.", "The remaining notes are on the crystal's structure and ground state.", "Without spin–orbit coupling, a narrow gap in r²SCAN+rVV10 of a compound of Sb, Te, Hg or Tl can be too wide as well as too narrow."], "caution": "Some of these results are doubtful; see the notes after them.", "values": {"host_band_gap_eV": 0.89, "stable_charges": null, "transition_levels": [{"charges": "0/-2", "above_valence_band_eV": null, "below_conduction_band_eV": null}]}, "structure": {"cell": {"a": 12.228, "c": 4.813}, "sites": [["Te", "18f", 0.0377, 0.2191, 0.1476]], "relaxed_in": "r²SCAN+rVV10", "starting_structure": "a calculated one from the Alexandria database"}, "ground_state": {"method": "r²SCAN+rVV10", "program": "our DFT code", "energy_above_hull_meV_per_atom": 27, "magnetic_order": "none"}, "notes_on_the_results": {"notes": ["VASP then ran HSE06 on two of the defect's structures and on the perfect cell, with the atoms held. Those are the states that were stable in r²SCAN or might become so, and the hybrid hasn't tested any other charge. The valence-band top is the perfect cell's highest level, moved by r²SCAN's step from its k-point to the true top, and the gap of 0.9 eV is HSE06's by our DFT code. These values leave out spin–orbit coupling, which narrows the ground state's gap by 0.02 eV.", "As the Fermi level rises through the gap, the defect's charge seems to go from 0 to −2. (0/−2) isn't settled: at a charge of −1, its hole might trap itself in so polar a crystal, and no distortion that would trap it was calculated. Whatever that state's energy, the charges 0 and −2 cross 0.87 eV above the valence-band top and 0.03 eV below the conduction-band bottom. The charge of 0 may not be stable at all, since the state at a charge of −1 may lie lower. No positive state was found to be stable in the gap.", "Counting from the valence-band top, the study from r²SCAN+rVV10's energies, in the same gap, has (0/−2) unsettled at 0.75 eV.", "At a charge of 0, it has 5 Te at 2.65 to 3.55 Å, where Te had 5 Te at 2.86 to 3.48 Å. At a charge of −2, it has 5 Te at 2.63 to 3.28 Å, where Te had 5 Te at 2.86 to 3.48 Å, and lies 0.4 Å off the site.", "The remaining notes are on the crystal's structure and ground state.", "The crystal lies 27 meV per atom above another structure of this formula, a measured one (COD 9008580) in space group P3_221, whose strongest bonds, judged by their lengths, form chains."], "on_the_method": {"known_error": "This sort of defect wasn't checked systematically, but donors' levels deeper than 0.1 eV were 0.3 eV from measured ones on average, and anion vacancies' 0.5 eV."}}, "run_times": {"this_property": ["Our DFT code, r²SCAN single point, 2 runs (6 atoms): 6 s (54 k-points) and 9 s (200 k-points) on 4 vCPUs (AMD EPYC).", "Our DFT code, r²SCAN single point with band energies, 6 runs (6 atoms, 112 k-points): from 7 s (bands at 23 k-points) to 18 s (bands at 135 k-points) on 4 vCPUs (AMD EPYC), summing to 63 s.", "Our DFT code, HSE06 single point with band energies (6 atoms, 112 k-points, bands at 12 k-points): 2.9 min on 16 vCPUs (AMD EPYC).", "Our DFT code, r²SCAN single point with band energies (6 atoms, 112 k-points, bands at 4 k-points): 7 s on 4 vCPUs (AMD EPYC).", "Our DFT code, r²SCAN DFPT Γ-point phonons, permittivity and Born charges with their ground state (6 atoms, 200 k-points, 2,048-point k-mesh for the density and further k-points of its own for the field's response): 2.1 min on 16 vCPUs (AMD EPYC).", "pydefect, finite-size charge corrections, 15 runs: 2 to 3 s each on 4 vCPUs (Intel Xeon), summing to 32 s.", "Its runs, timed or not, include those on the perfect crystal, and the semilocal search for the defect's structures."]}}